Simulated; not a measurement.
{"series": "The residual resistivity of IrSi (MnP type) with defects, about 3 for each 100 of all the crystal's sites", "what_changes": "the defect", "about": "These values are gathered from the members' own records, and the series may have further members that aren't given here. A pair of members is compared in the methods that have both. The methods disagree on it if two put it in opposite orders, each by more than any stated margin, and it's otherwise too close to tell if one is within that margin. Signs are counted likewise. A percentage is null where the mean size is within the margin. Agreement between methods doesn't show that they're right.", "quantities": [{"quantity": "the residual resistivity, in µΩ·cm", "methods_and_checks": [{"for": ["Ir on sites of Si", "Si on sites of Ir", "vacancies on sites of Ir", "vacancies on sites of Si"], "about": "The Kubo–Greenwood formula on plane-wave DFT in VASP, with our own extrapolation from an added scattering rate η to none, in three random supercells of about 200 sites, with their atoms at rest after relaxations by a learned potential and then PBEsol. The cells' scatter leaves a value unsure by several per cent or more, in all the methods alike, so close members' order is unsure. We didn't calculate whether a crystal would hold so much disorder. We compared about 680 of our results with about 3 defects for each 100 sites, in PBEsol, with the dilute limit by another method and program, which they needn't match exactly. In hosts with ample carriers, about 530 defects with no spin gave a median of 0.99 times that limit, with four fifths between 0.78 and 1.22 times, and all between 0.3 and 2.5. Another 70 weak scatterers, whose limit is under 5 µΩ·cm, gave 0.8 to 2.3 times, and 34 that were run with spin 0.2 to 1.9. In semimetals and other hosts with few carriers, 46 gave 0.1 to 3.3 times. That leaves out the cases that we call unresolved and ten whose guests lay in another place, and no larger amount was compared. The functionals share these errors, so their spread is no bound on them. This method narrowly passed its lab check on crystals. r²SCAN (or PBEsol, for three with moments) was off by a factor of 1.32 on average, where our limit for passing is 1.35, against the measured residual resistivities of 21 crystals with 2 to 26% of vacancies or solutes. It gave 0.6 to 1.3 times the measured value, but 3.5 times for one nitride whose perfect crystal is unstable. It put in the right order all ten pairs that differ only in amount, and whose measured values differ by over 20%. None had interstitials or exchanged atoms, and none was of NiAl, TiN, Ru, Mo, Rh or Ir."}, {"for": ["O between the sites"], "about": "The Kubo–Greenwood formula on plane-wave DFT in VASP, with our own extrapolation from an added scattering rate η to none, in three random supercells of about 200 sites, with their atoms at rest after relaxations by a learned potential and then PBEsol. That potential alone chose the place between the sites. The cells' scatter leaves a value unsure by several per cent or more, in all the methods alike, so close members' order is unsure. We didn't calculate whether a crystal would hold so much disorder. We compared about 680 of our results with about 3 defects for each 100 sites, in PBEsol, with the dilute limit by another method and program, which they needn't match exactly. In hosts with ample carriers, about 530 defects with no spin gave a median of 0.99 times that limit, with four fifths between 0.78 and 1.22 times, and all between 0.3 and 2.5. Another 70 weak scatterers, whose limit is under 5 µΩ·cm, gave 0.8 to 2.3 times, and 34 that were run with spin 0.2 to 1.9. In semimetals and other hosts with few carriers, 46 gave 0.1 to 3.3 times. That leaves out the cases that we call unresolved and ten whose guests lay in another place, and no larger amount was compared. The functionals share these errors, so their spread is no bound on them. This method narrowly passed its lab check on crystals. r²SCAN (or PBEsol, for three with moments) was off by a factor of 1.32 on average, where our limit for passing is 1.35, against the measured residual resistivities of 21 crystals with 2 to 26% of vacancies or solutes. It gave 0.6 to 1.3 times the measured value, but 3.5 times for one nitride whose perfect crystal is unstable. It put in the right order all ten pairs that differ only in amount, and whose measured values differ by over 20%. None had interstitials or exchanged atoms, and none was of NiAl, TiN, Ru, Mo, Rh or Ir."}], "members": [{"member": "Ir on sites of Si", "note": "In our other runs, in r²SCAN and PBEsol, this crystal distorted throughout a point defect's cell, so part of the value may come from the host's own distortion. A cell changed its shape by 5%, which a film's surroundings might not allow.", "r²SCAN": 172.0, "PBEsol": 165.0, "LDA": 165.0}, {"member": "O between the sites", "note": "In our other runs, in r²SCAN and PBEsol, this crystal distorted throughout a point defect's cell, so part of the value may come from the host's own distortion.", "r²SCAN": 218.0, "PBEsol": 202.0, "LDA": 199.0}, {"member": "Si on sites of Ir", "note": "In our other runs, in r²SCAN and PBEsol, this crystal distorted throughout a point defect's cell, so part of the value may come from the host's own distortion. A cell changed its shape by 6%, which a film's surroundings might not allow.", "r²SCAN": 141.0, "PBEsol": 137.0, "LDA": 135.0}, {"member": "vacancies on sites of Ir", "note": "In our other runs, in r²SCAN and PBEsol, this crystal distorted throughout a point defect's cell, so part of the value may come from the host's own distortion.", "r²SCAN": 132.0, "PBEsol": 126.0, "LDA": 124.0}, {"member": "vacancies on sites of Si", "note": "In r²SCAN the cells differ so much that the value is over 15% unsure. In our other runs, in r²SCAN and PBEsol, this crystal distorted throughout a point defect's cell, so part of the value may come from the host's own distortion. A cell changed its shape by 7%, which a film's surroundings might not allow.", "r²SCAN": 200.0, "PBEsol": 190.0, "LDA": 188.0}], "agreement": {"margin": 2.0, "all methods": {"on_each_member's_sign": {"agree": 5, "disagree": 0}, "on_each_pair's_order": {"agree": 10, "disagree": 0}}, "PBEsol against r²SCAN": {"on_each_member's_sign": {"agree": 5, "disagree": 0}, "on_each_pair's_order": {"agree": 10, "disagree": 0}, "mean_difference": -8.6, "mean_absolute_difference_as_percent_of_the_mean_size": 5.0, "mean_absolute_difference_in_changes_between_members_as_percent_of_their_mean_size": 12.1}, "LDA against r²SCAN": {"on_each_member's_sign": {"agree": 5, "disagree": 0}, "on_each_pair's_order": {"agree": 10, "disagree": 0}, "mean_difference": -10.4, "mean_absolute_difference_as_percent_of_the_mean_size": 6.0, "mean_absolute_difference_in_changes_between_members_as_percent_of_their_mean_size": 13.4}}}]}